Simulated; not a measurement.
{"formula": "Ba3SbN", "space_group": "P6_3/mmc", "property": "point defect", "of": {"defect": "N vacancy"}, "method": {"name": "DD-RSH-CAM supercell at one k-point, with the atoms held where r²SCAN+rVV10 left them after a search in PBEsol, and corrected for its size", "program": "VASP 6.6.1, with our DFT code for the band gap and the permittivities, our DFT code for the step to the valence-band top, and pydefect 0.10.1 for the correction", "known_error": "Seven anion vacancies' levels were 0.2 eV from measured ones on average. Any check of this hybrid's levels against measurement, here or in the notes, used r²SCAN's step from the supercell's highest filled level to the valence-band top. None was repeated with the hybrid's own step, which is used here. That step is calculated in our DFT code, and is taken to be the same in VASP."}, "notes": ["Charges from +3 to +1 were calculated, in a supercell of 50 atoms whose images lie 10.0 Å apart. There, at one mean-value k-point, away from Γ, VASP relaxed six defect structures with PBEsol, and then, with r²SCAN+rVV10, the best at each charge that the defect held. A relaxation stops, often at its first step in the second functional, once it is predicted to gain under 4 meV more in the first or 8 meV in the second, and that gain is counted. One that runs out of steps may have up to 50 meV left. The size correction (after Kumagai and Oba) uses a static permittivity of 25 to 49 by axis.", "A shallow level's depth isn't the hybrid's own, since the model takes its mass and permittivity from the study in r²SCAN.", "The remaining notes are on the crystal's structure and ground state.", "Without spin–orbit coupling, a narrow gap in r²SCAN+rVV10 of a compound of Sb, Te, Hg or Tl can be too wide as well as too narrow."], "caution": "Some of these results are doubtful; see the notes after them.", "values": {"host_band_gap_eV": 1.5, "stable_charges": [3, 2, 1, 0], "further_charges_may_be_stable": true, "transition_levels": [{"charges": "+3/+2", "above_valence_band_eV": 0.34, "below_conduction_band_eV": 1.16}, {"charges": "+2/+1", "above_valence_band_eV": 1.16, "below_conduction_band_eV": 0.34}, {"charges": "+1/0", "above_valence_band_eV": 1.5, "below_conduction_band_eV": 0.0, "kind": "shallow donor"}]}, "structure": {"cell": {"a": 7.529, "c": 6.627}, "sites": [["Ba", "6h", 0.8396, 0.6792, 0.25], ["Sb", "2c", "1/3", "2/3", 0.25], ["N", "2a", 0, 0, 0]], "relaxed_in": "r²SCAN+rVV10", "starting_structure": "a calculated one from the Materials Project"}, "ground_state": {"method": "r²SCAN+rVV10", "program": "our DFT code", "energy_above_hull_meV_per_atom": 0, "magnetic_order": "none"}, "notes_on_the_results": {"notes": ["VASP then ran DD-RSH-CAM on three of the defect's structures and on the perfect cell, with the atoms held. Those are the states that were stable in r²SCAN or might become so, and the hybrid hasn't tested any other charge. The valence-band top is the perfect cell's highest level, moved by DD-RSH-CAM's own step from its k-point to the true top, and the gap of 1.5 eV is DD-RSH-CAM's by our DFT code. These values leave out spin–orbit coupling, which narrows the ground state's gap by 0.09 eV. The step from the perfect cell's highest filled level to the valence-band top is 0.32 eV, by two DD-RSH-CAM runs in our DFT code on r²SCAN+rVV10's structures: the perfect supercell at its one k-point, and the crystal's own cell on a k-mesh. Having only one k-point shifts that level, usually downwards through the exact exchange, and counting the step from it cancels that error. DD-RSH-CAM's share of exact exchange falls from 100% at short range to 11% at long range, which is the inverse of the crystal's electronic permittivity, and is half way between at 0.4 Å.", "As the Fermi level rises through the gap, the defect's charge goes from +3 to +2, then +1, then 0. (+3/+2) lies 0.34 eV above the valence-band top and 1.16 eV below the conduction-band bottom. (+2/+1) lies 1.16 eV above the valence-band top and 0.34 eV below the conduction-band bottom. (+1/0) is shallow: no supercell had that charge, and a hydrogen-like model with a calculated band mass of 0.36 free-electron masses binds it by under 0.01 eV. No negative state was found to be stable in the gap.", "Counting from the valence-band top, the study from r²SCAN+rVV10's energies, in HSE06's gap of 1.4 eV, has (+3/+2) at 0.22 eV; (+2/+1) at 1.09 eV; (+1/0) shallow, under 0.01 eV from the conduction-band bottom by a hydrogen-like model. That puts (+3/+2) 1.21 eV and (+2/+1) 0.34 eV below HSE06's conduction-band bottom. That study's figures are by VASP.", "At a charge of +3, its 6 nearest Ba (at first 2.67 Å away) move about 0.3 Å outwards. At a charge of +2, with one unpaired electron and 87% of the atoms' spin on six Ba, its 6 nearest Ba (at first 2.67 Å away) move about 0.2 Å outwards. At a charge of +1, its 6 nearest Ba (at first 2.67 Å away) move about 0.15 Å outwards.", "No run was made at a charge of 0, so a deeper state there isn't ruled out. No run was made at a negative charge, since the search stops where PBEsol shows no level of the defect's own for more electrons, so such a state isn't ruled out. No search was made for a distortion that traps its electron on the host's atoms, and one so light is taken to stay free.", "The remaining notes are on the crystal's structure and ground state.", "Learned potentials relaxed some other structures of this formula and put them higher, and DFT didn't calculate them, so one may still be lower."]}, "run_times": {"this_property": ["Our DFT code, r²SCAN DFPT permittivity and Born charges with their ground state (10 atoms, 80 k-points, 252-point k-mesh for the density and further k-points of its own for the field's response): 31 s on 16 vCPUs (AMD EPYC).", "Our DFT code, RPA@r²SCAN dielectric matrix at one q-point with its ground state (10 atoms, 2 k-points, 1,357 empty bands, 150 eV screening cutoff): 35 s on 16 vCPUs (AMD EPYC).", "Our DFT code, DD-RSH-CAM single point (10 atoms, 4×4×4 k-mesh): 63 s on 16 vCPUs (AMD EPYC).", "Our DFT code, DD-RSH-CAM's screened stand-in single point with band energies (10 atoms, 4×4×4 k-mesh, bands at 2 k-points): 1.7 min on 16 vCPUs (AMD EPYC).", "Our DFT code, r²SCAN single point, 2 runs (10 atoms): 8 s (36 k-points) and 11 s (150 k-points) on 4 vCPUs.", "Our DFT code, r²SCAN single point with band energies, 2 runs (10 atoms, 36 k-points): 10 s (bands at 3 k-points) and 16 s (bands at 40 k-points) on 4 vCPUs (AMD EPYC).", "Our DFT code, HSE06 single point with band energies (10 atoms, 4×4×4 k-mesh, bands at 2 k-points): 89 s on 16 vCPUs (AMD EPYC).", "Our DFT code, r²SCAN single point with band energies (10 atoms, 80 k-points, bands at 4 k-points): 9 s on 4 vCPUs (AMD EPYC).", "Our DFT code, r²SCAN DFPT Γ-point phonons, permittivity and Born charges with their ground state (10 atoms, 80 k-points, 252-point k-mesh for the density and further k-points of its own for the field's response): 62 s on 16 vCPUs (AMD EPYC).", "pydefect, finite-size charge corrections, 12 runs: 2 to 4 s each on 4 vCPUs (AMD EPYC), summing to 32 s.", "Our DFT code, DD-RSH-CAM single point of the perfect supercell for the step to the valence-band top (50 atoms, 1 k-point): 81 s on 16 vCPUs (Intel Xeon).", "Our DFT code, DD-RSH-CAM single point with band edges for the step to the valence-band top (10 atoms, 64 k-points): 86 s on 16 vCPUs (Intel Xeon).", "Its runs, timed or not, include those on the perfect crystal, and the semilocal search for the defect's structures."]}}